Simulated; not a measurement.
{"formula": "Mg2Ga2Te5", "space_group": "P-3m1", "property": "band gap under pressure", "method": {"name": "r²SCAN+rVV10, from cells of slightly less and more volume with the shape and atoms relaxed, at 0 K", "program": "dft", "known_error": "In our tests of r²SCAN on nine mostly stiff crystals without moments, the gap's dE/d ln V was on average 1.0 eV from the measured one and its dE/dP 7 meV per GPa, though a soft crystal's error per GPa can be many times that."}, "notes": ["Its molecules, chains or layers are only weakly bound to one another, so the modulus, and any slope per GPa, is rough.", "The remaining notes are on the crystal's structure and ground state.", "The ground state's two gaps alone don't show whether spin–orbit coupling has inverted the bands.", "With spin–orbit coupling a gap in r²SCAN+rVV10 is usually too narrow, unless the bands are inverted, so it needn't be nearer the real one than the gap without."], "caution": "Some of these results are doubtful; see the notes after them.", "values": {"gap_slope_with_pressure_meV_per_GPa": 76.3, "gap_slope_with_log_volume_eV": -2.37, "least_direct_gap_slope_with_log_volume_eV": -2.33, "hydrostatic_bulk_modulus_GPa": 31.1}, "structure": {"cell": {"a": 4.216, "c": 17.342}, "sites": [["Mg", "2d", "1/3", "2/3", 0.1], ["Ga", "2d", "1/3", "2/3", 0.6683], ["Te", "1a", 0, 0, 0], ["Te", "2d", "1/3", "2/3", 0.3998], ["Te", "2d", "1/3", "2/3", 0.814]], "relaxed_in": "r²SCAN+rVV10", "starting_structure": "a calculated one, made by putting other elements into a structure from the Materials Project or the Crystallography Open Database and relaxing it with the learned potential PET-OMat"}, "ground_state": {"method": "r²SCAN+rVV10", "program": "dft", "energy_above_hull_meV_per_atom": 26, "band_gap_eV": 0.44, "band_gap_with_spin_orbit_eV": 0.2, "magnetic_order": "none"}, "notes_on_the_results": {"notes": ["With 2% less and more volume (steps of 0.02 in ln V), and the shape and atoms relaxed, the pressure changes by +0.69 and −0.55 GPa, which is a bulk modulus of 31.1 GPa. Each 1% of volume changes a by 0.24% and c by 0.51%.", "The r²SCAN+rVV10 gap changes by +51 meV when squeezed and by −44 meV when stretched, so dE/d ln V is −2.37 eV and dE/dP is 76.3 meV per GPa.", "The least direct gap changes by +50 meV when squeezed and by −43 meV when stretched, so its dE/d ln V is −2.33 eV and its dE/dP is 74.8 meV per GPa.", "Spin–orbit coupling more than halves the gap in r²SCAN+rVV10, so these values, which leave it out, may be far off.", "The remaining notes are on the crystal's structure and ground state.", "In r²SCAN+rVV10, a gap as narrow as this crystal's is often half the real one, or less."]}, "run_times": {"this_property": ["r²SCAN+rVV10 relaxation in a fixed cell, 7 runs (9 atoms, 225 k-points): from 7 s (1 step) to 13 s (4 steps) on 16 vCPUs (AMD EPYC), summing to 78 s.", "r²SCAN+rVV10 single point with band energies, 3 runs (9 atoms, 144 k-points, bands at 28 k-points): 7 to 8 s each on 4 vCPUs (AMD EPYC), summing to 22 s.", "Together these used 22 vCPU-minutes."]}}